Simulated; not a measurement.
{"formula": "CaV5O7", "space_group": "P2_1/m", "property": "Bader charges", "method": {"name": "r²SCAN+U (U = 1 eV on V), with Bader's analysis of the density", "program": "our DFT code", "known_error": "In our tests on over 100 crystals, our DFT code's and VASP's mean charges of an element differed by 0.01 e in the median, and by about 0.3 e at most, in perchlorates, where our DFT code's match a calculation with all the electrons."}, "notes": ["Sites are numbered by element in the order of the structure's list, and are given only where an element's atoms differ by 0.05 e or more.", "A Bader charge is not an oxidation state: in a salt it's usually smaller, and in an alloy it also counts how the atoms share the space.", "Our own script averages the atoms' charges, and gives any maximum of the density on a bond between two like atoms of a non-metal or metalloid to those atoms.", "The remaining notes are on the crystal's structure and ground state.", "In our tests on oxides, the gap in r²SCAN with a U missed measured ones by 0.5 eV on average, and was about as often too wide as too narrow.", "r²SCAN+U can choose the wrong magnetic order, or give one to a crystal that really has none.", "With a U, an order of the d orbitals can distort a crystal far more than it really does."], "values": {"mean_charges_e": {"Ca": 1.57, "V": 1.66, "O": -1.41}, "charges_of_unlike_sites_e": {"V1": 1.52, "V2": 1.52, "V3": 1.86, "O1": -1.3, "O2": -1.44, "O3": -1.36, "O4": -1.47}, "mean_basin_volumes_Å3": {"Ca": 10.7, "V": 8.8, "O": 11.5}}, "structure": {"cell": {"a": 3.032, "b": 17.737, "c": 5.237, "beta": 106.18}, "sites": [["Ca", "2e", 0.1971, 0.25, 0.4231], ["V", "2a", 0, 0, 0], ["V", "4f", 0.2753, 0.574, 0.5434], ["V", "4f", 0.4494, 0.1504, 0.922], ["O", "2e", 0.5359, 0.25, 0.078], ["O", "4f", 0.0897, 0.1095, 0.1769], ["O", "4f", 0.1888, 0.6724, 0.3358], ["O", "4f", 0.3654, 0.0384, 0.7354]], "relaxed_in": "r²SCAN+U (U = 1 eV on V)", "starting_structure": "a calculated one from the Materials Project"}, "ground_state": {"method": "r²SCAN+U", "program": "our DFT code", "energy_above_hull_meV_per_atom": 17, "magnetic_order": "antiferromagnetic"}, "notes_on_the_results": {"notes": ["The remaining notes are on the crystal's structure and ground state.", "The crystal's relaxation began in space group Cmc2_1 with 26 atoms in the primitive cell, and didn't keep that symmetry."]}, "run_times": {"this_property": ["Our DFT code, r²SCAN+U single point with Bader charges (52 atoms, 80 k-points, spin-polarised): 2.8 min on 16 vCPUs (AMD EPYC)."]}}